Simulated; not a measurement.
{"step": "H in the O vacancy + H on a nearby anion → the vacancy + H₂, in a cell of charge +2", "site": "a vacancy of O", "place": "6.7 Å into the amorphous InGa₃Zn₂O₈ from interface 2, amorphous InGa₃Zn₂O₈ over amorphous Al₂O₃", "stack": "amorphous Al₂O₃ on amorphous InGa₃Zn₂O₈", "series": ["the reactions of one O vacancy (at O95, a vacancy of O) in a stack of amorphous Al₂O₃ on amorphous InGa₃Zn₂O₈, by the reagent", "the step H in the O vacancy + H on a nearby anion → the vacancy + H₂, in a cell of charge +2, at the O vacancy of amorphous InGa₃Zn₂O₈ in a stack of amorphous Al₂O₃ on amorphous InGa₃Zn₂O₈, by its depth at interface 2, amorphous InGa₃Zn₂O₈ over amorphous Al₂O₃", "H in the O vacancy + H on a nearby anion → the vacancy + H₂, in a cell of charge +2, at the vacancy that O95 leaves in a stack of amorphous Al₂O₃ on amorphous InGa₃Zn₂O₈, and in stacks made from the same glass, by the channel's share of In among In and Ga"], "model": "The clean cell has 270 atoms and is 11.0 × 11.0 Å in the plane. It repeats 14 Å of amorphous InGa₃Zn₂O₈ and 11 Å of amorphous Al₂O₃, with no vacuum. The periodic stack has 14 Å of amorphous InGa₃Zn₂O₈ and 11 Å of amorphous Al₂O₃, with two abrupt interfaces and no hydrogen. Both glasses were melted and quenched together, with walls to keep their cations from mixing, on the learned potential NEP89, and then annealed on the learned potential PET-MAD, while a restraint kept the layers from polarising along the normal. This one was chosen from 8 that r²SCAN relaxed, by their energies, gaps, built-in fields and odd coordinations. It was quenched as InGaZnO₄, and Ga then replaced half of the In, evenly in depth and on the sites with fewer neighbours. r²SCAN aged it by keeping whichever of 1022 local disturbances lowered it, and relaxed its atoms and its period at a fixed area. The glass rearranged on that replacement, with atoms moving by up to 2.2 Å, so a site may have other neighbours than in the InGaZnO₄ stack. It is one model of many possible local structures.", "method": "Plane-wave PAW DFT in our DFT code, with waves that fade out about a cutoff of 510 eV and end at 561, the one k-point (¼, ¼, ¼) and 0.01 eV of Gaussian smearing. A model of springs sketched routes for this step, with its possible partners and the sides from which they meet. A learned potential followed those, and proposed 4 routes. The meta-GGA r²SCAN took a single point at each one's top, and relaxed the ends of the lowest 3, with all atoms free in a fixed lattice. It ran a climbing-image nudged elastic band of five inner images on 1 of them. The screened hybrid HSE06 then relaxed that route's ends and band again. The values in the double range-separated hybrid HISS are single points on HSE06's structures. A charge's periodic images are removed by this study's own solution of Komsa and Pasquarello's model for layered dielectrics. A band edge is the bulk's in the same functional, lined up by the potential in its layer. Every functional's start, top and end were solved with a search for lower electronic states. This is one step at one site of one model, and another mechanism can be lower. The energies have no vibrations, tunnelling or temperature.", "known_errors": "Against 10 measured activation energies of H₂'s reaction with dangling bonds and of the H's loss, with zero-point terms, HSE06 was 0.35 eV off on average (16% of their size). That missed our marks, but beat predicting no change between like cases. The others' mean misses were: HISS 0.36 eV (17%), r²SCAN 0.39 eV (18%). At the Si and Ge of a channel, its barriers counted from H₂ in the gas were on average 0.33 eV too low (21%), and its energies to free an H atom 0.48 eV too high (18%). Some of the measured barriers count from H₂ dissolved in the oxide, which could move that first error by 0.1 eV (6%) either way. Those are all in Si, SiGe, SiC or SiO₂, and no other material's, passivant's or step's energy was checked. In 162 cases drawn at random, a wider search from another seed found a top over 0.1 eV lower in r²SCAN for 11, by up to 1.05 eV (65% of its barrier). In 124 cases, VASP's r²SCAN barrier on the same structures differed by 0.01 eV on average (0.9%).", "notes": ["In r²SCAN another route's start, with the reactants placed otherwise, lies 0.07 eV under this one's, so the barrier from there is that much higher."], "conventions": "The reaction energy is the end's less the start's. Each is this route's own local minimum, with the reactants or the products side by side, and their lowest form can lie well under it. Atoms keep their numbers in the clean stack, but for added ones and the site's own H, which follow those, and z runs across the layers. Each near atom is given in one periodic image, so a bond may cross the cell's edge. An IAO charge is an atom's charge in our DFT code's intrinsic atomic orbitals. This thin cell's gap is wider than the bulk's, so it can hold a carrier on atoms that it would leave in a thick layer.", "bonds_in_HSE06": {"broken": ["Ga17–H271", "In23–H271", "O129–H272"], "formed": ["Ga17–O131", "H271–H272"]}, "barrier_eV": {"HSE06": 1.26, "HISS": 1.38, "r²SCAN": 1.16}, "reverse_barrier_eV": {"HSE06": 0.19, "HISS": 0.29, "r²SCAN": 0.13}, "reaction_energy_eV": {"HSE06": 1.07, "HISS": 1.09, "r²SCAN": 1.04}, "agreement_of_the_functionals": {"spread_of_the_barrier": "0.22 eV, or 17% of HSE06's barrier", "all_give_the_reaction_energy_one_sign": true}, "paths": {"HSE06": {"distance_along_it_angstrom": [0.0, 0.63, 1.24, 1.82, 2.37, 3.28, 3.81], "uncorrected_energy_eV": [0.0, 0.06, 0.3, 0.51, 1.26, 1.09, 1.07], "lengths_angstrom": {"Ga13–H271": [3.76, 3.81, 3.65, 3.41, 3.2, 3.58, 3.88], "Ga17–O131": [2.64, 2.33, 2.01, 1.95, 1.93, 1.93, 1.93], "Ga17–H271": [1.65, 1.74, 2.43, 2.95, 3.11, 2.74, 2.68], "In23–H271": [2.13, 2.05, 1.82, 1.8, 2.09, 2.4, 2.52], "O129–H272": [0.97, 0.97, 0.97, 0.99, 1.45, 2.13, 2.47], "H271–H272": [2.3, 2.34, 2.01, 1.53, 0.89, 0.76, 0.76]}}, "r²SCAN": {"distance_along_it_angstrom": [0.0, 0.54, 1.16, 1.69, 2.2, 2.82, 3.53], "uncorrected_energy_eV": [0.0, 0.05, 0.32, 0.55, 1.16, 1.06, 1.03], "lengths_angstrom": {"Ga13–H271": [3.74, 3.78, 3.62, 3.39, 3.2, 3.41, 3.85], "Ga17–O131": [2.65, 2.33, 2.02, 1.96, 1.94, 1.94, 1.93], "Ga17–H271": [1.64, 1.73, 2.44, 2.92, 3.05, 2.76, 2.64], "In23–H271": [2.13, 2.07, 1.83, 1.82, 2.1, 2.32, 2.48], "O129–H272": [0.97, 0.97, 0.98, 1.0, 1.47, 1.97, 2.38], "H271–H272": [2.28, 2.29, 1.95, 1.48, 0.88, 0.77, 0.76]}}}, "hydrogen's_vibrations_in_r²SCAN": {"moving_atoms_with_all_others_held": ["H271", "H272"], "harmonic_modes_per_cm": {"start": [643, 685, 816, 982, 1558, 3529], "top": ["61i", 477, 759, 1129, 1191, 2240], "end": [222, 282, 335, 490, 603, 4156]}, "zero_point_energy_to_add_eV": {"barrier": {"H": -0.15, "D": -0.106}, "reverse_barrier": {"H": -0.018, "D": -0.013}, "reaction_energy": {"H": -0.132, "D": -0.093}}}, "rates": {"about": "Estimates as (kT/h) exp(−barrier/kT), with any zero-point term above, and with no entropy or tunnelling. They are for atoms that already lie as at that end, so the supply of a reactant isn't in them. A barrier under 0.15 eV has none, nor has a path with no top between its ends, or an end that is held or that lies over a dip. The isotope ratio is from the harmonic partition functions of the modes above. An error of 0.1 eV is a factor of 18 at 125 °C, and of 6 at 400 °C.", "forward at 125 °C": {"log10_per_second": {"HSE06": -1.1, "HISS": -2.7, "r²SCAN": 0.1}, "spread_in_decades": 2.8, "rate_over_that_with_D_for_every_moving_H": 3.7}, "forward at 400 °C": {"log10_per_second": {"HSE06": 4.8, "HISS": 3.9, "r²SCAN": 5.6}, "spread_in_decades": 1.7, "rate_over_that_with_D_for_every_moving_H": 2.3}, "reverse at 125 °C": {"log10_per_second": {"HSE06": 10.7, "HISS": 9.5}, "spread_in_decades": 1.2, "rate_over_that_with_D_for_every_moving_H": 2.1}, "reverse at 400 °C": {"log10_per_second": {"HSE06": 11.9, "HISS": 11.1}, "spread_in_decades": 0.8, "rate_over_that_with_D_for_every_moving_H": 2.0}}, "electrons_in_HSE06": {"gap of amorphous InGa₃Zn₂O₈, eV": 2.86, "start": {"iao_charges": {"H271": -0.19, "H272": 0.4, "Ga13": 1.12, "Ga17": 0.96, "In23": 1.16, "O129": -0.8}}, "top": {"iao_charges": {"H271": -0.18, "H272": 0.21, "Ga13": 1.09, "Ga17": 1.11, "In23": 1.16, "O129": -0.88}}, "end": {"iao_charges": {"H271": 0.01, "H272": 0.06, "Ga13": 1.08, "Ga17": 1.1, "In23": 1.19, "O129": -0.95}}}, "ends_in_HSE06": {"start": [{"atom": "H271", "bonds_angstrom": {"Ga17": 1.649, "In23": 2.128}, "bond_angles_degrees": [125.5]}, {"atom": "H272", "bonds_angstrom": {"O129": 0.967}}, {"atom": "Ga13", "bonds_angstrom": {"O245": 1.789, "O85": 1.801, "O129": 1.889, "O193": 1.916}, "bond_angles_degrees": [98.1, 99.4, 106.5, 109.5, 119.1, 120.2]}, {"atom": "Ga17", "bonds_angstrom": {"H271": 1.649, "O64": 1.825, "O243": 1.849, "O238": 1.904}, "bond_angles_degrees": [94.2, 101.2, 105.5, 113.9, 114.3, 124.6]}, {"atom": "In23", "bonds_angstrom": {"O258": 2.094, "H271": 2.128, "O127": 2.163, "O232": 2.201, "O140": 2.284, "O227": 2.359}}, {"atom": "O129", "bonds_angstrom": {"H272": 0.967, "Ga13": 1.889, "Zn53": 2.119, "Ga10": 2.134}, "bond_angles_degrees": [83.0, 92.1, 108.4, 115.3, 116.5, 130.7]}], "end": [{"atom": "H271", "bonds_angstrom": {"H272": 0.757}}, {"atom": "H272", "bonds_angstrom": {"H271": 0.757}}, {"atom": "Ga13", "bonds_angstrom": {"O129": 1.782, "O245": 1.811, "O85": 1.82, "O193": 1.971}, "bond_angles_degrees": [104.8, 105.5, 105.8, 108.5, 115.4, 116.4]}, {"atom": "Ga17", "bonds_angstrom": {"O243": 1.795, "O64": 1.795, "O238": 1.876, "O131": 1.93}, "bond_angles_degrees": [86.1, 88.8, 97.3, 103.7, 126.1, 136.1]}, {"atom": "In23", "bonds_angstrom": {"O258": 2.041, "O127": 2.121, "O232": 2.2, "O140": 2.251, "O227": 2.395}}, {"atom": "O129", "bonds_angstrom": {"Ga13": 1.782, "Ga10": 1.916, "Zn53": 1.963}, "bond_angles_degrees": [89.2, 117.3, 130.6]}]}, "near_atoms_in_HSE06_angstrom": {"start": {"H272": [0.15, -0.6, 0.37], "H271": [0.42, 0.83, -1.41], "O129": [0.2, -0.8, 1.32], "Ga13": [1.7, 0.09, 2.05], "O263": [1.05, -2.12, -0.77], "In23": [-1.13, 2.29, -1.45], "Ga10": [0.47, -2.88, 0.94], "O85": [1.07, 1.77, 1.95], "O140": [-2.67, 0.92, -0.46], "Zn53": [-1.59, -1.46, 2.23], "O245": [2.95, -0.47, 0.89], "O81": [-1.39, -2.78, 0.76], "O258": [0.15, 3.38, -0.21], "Ga18": [-0.5, 1.88, 2.9], "O64": [3.09, -0.29, -1.73], "Ga17": [1.81, 0.88, -2.29], "O253": [-1.05, 0.23, 3.53], "O232": [-1.78, 1.41, -3.36], "O126": [-0.67, -1.16, -3.72], "O243": [2.34, 2.66, -2.28], "O193": [1.82, -0.45, 3.88], "O74": [-0.54, -2.74, 3.26], "O238": [1.11, 0.96, -4.06], "Zn57": [-3.84, 1.43, -2.25], "O127": [-2.99, 3.17, -2.13], "O227": [-0.41, 3.65, -3.24], "Zn43": [3.13, -2.05, 3.39], "Zn58": [1.23, 2.98, -4.05], "Ga4": [-2.25, 3.32, -3.89], "O131": [3.77, 0.87, -4.06], "Ga37": [4.75, -0.05, -2.79], "Ga19": [2.49, 0.52, -5.33]}, "top, those over 0.1 Å from the start": {"H272": [0.0, 0.0, 0.0], "H271": [-0.03, 0.5, -0.73], "O129": [0.16, -0.78, 1.21], "Ga13": [1.6, 0.04, 1.98], "O263": [1.11, -2.12, -0.9], "In23": [-1.17, 2.16, -1.3], "Ga10": [0.45, -2.72, 0.8], "O140": [-2.79, 0.93, -0.42], "Zn53": [-1.51, -1.38, 2.2], "O64": [3.23, -0.38, -1.71], "Ga17": [2.38, 0.89, -2.66], "O232": [-1.63, 1.41, -3.28], "Zn57": [-3.89, 1.49, -2.16], "O131": [3.76, 0.75, -4.01], "Ga37": [4.92, -0.17, -2.75], "Ga19": [2.51, 0.46, -5.44]}, "end, those over 0.1 Å from the start": {"H272": [0.19, 0.29, -0.83], "H271": [0.02, 0.24, -1.56], "Ga13": [1.6, 0.01, 1.97], "O263": [1.12, -2.13, -0.88], "In23": [-1.25, 2.41, -1.38], "Ga10": [0.48, -2.72, 0.85], "Zn53": [-1.48, -1.41, 2.21], "O64": [3.22, -0.38, -1.73], "Ga17": [2.38, 0.9, -2.66], "O131": [3.75, 0.77, -4.01], "Ga37": [4.91, -0.16, -2.76], "Ga19": [2.48, 0.48, -5.43]}}, "run_times": ["r²SCAN relaxation in our DFT code (270 atoms): 85 s on 16 vCPUs (AMD EPYC).", "r²SCAN single point with a search for lower states in our DFT code, 4 runs (270 to 271 atoms): 137 to 191 s each on 16 vCPUs (AMD EPYC).", "sketches of the reaction's routes from a model of springs: 4 s on 2 vCPUs (AMD EPYC).", "searches for saddles and their ends with a learned potential, and not DFT (271 atoms): 47 s on one shared H100.", "r²SCAN single point in our DFT code, 4 runs (271 atoms): 67 to 107 s each on 16 vCPUs (AMD EPYC, Intel Xeon).", "r²SCAN relaxation of a reaction's end in our DFT code, 6 runs (271 atoms): 124 to 427 s each on 16 vCPUs (AMD EPYC, Intel Xeon).", "r²SCAN elastic band in our DFT code (271 atoms): 1,031 s on 16 vCPUs (Intel Xeon).", "HSE06 relaxation in our DFT code (270 atoms): 25 s on one H200.", "HSE06 single point with a search for lower states in our DFT code (270 atoms): 588 s on 32 vCPUs (AMD EPYC).", "HSE06 relaxation of a reaction's end in our DFT code, 2 runs (271 atoms): 17 to 20 s each on one H200.", "HSE06 elastic band in our DFT code (271 atoms): 111 s on one H200.", "HSE06 single point with a search for lower states in our DFT code, 3 runs (271 atoms): 34 to 38 s each on one H200.", "HISS single point with a search for lower states in our DFT code, 3 runs (271 atoms): 49 to 55 s each on one H200.", "HISS single point with a search for lower states in our DFT code (270 atoms): 559 s on 32 vCPUs (AMD EPYC).", "r²SCAN displacements of hydrogen in our DFT code, 3 runs (271 atoms): 277 to 630 s each on 16 vCPUs (AMD EPYC, Intel Xeon)."]}